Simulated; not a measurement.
{"material": "amorphous In₇₉Zn₂₁ oxide", "nominal_atomic_percent": {"In": 32.99, "O": 58.25, "Zn": 8.77}, "how_its_cells_were_made": "The learned potential PET-MAD-S 1.6 cooled 6 melts of about 102 atoms (starting temperature 3200 to 3900 K) at 71 to 85 K/ps, with its pressure corrected to DFT's, to 45% of their starting temperature, and then to 300 K in a few ps. VASP, in r²SCAN+rVV10 without spin, then relaxed each glass's atoms and volume at 0 K. Springs kept the hot anions from pairing. So fast a quench leaves more disorder than a real glass has, and the composition may really crystallise or unmix.", "cell": "Number 6 of 6. One cell's values scatter about the glass's.", "atoms_in_the_cell": {"In": 34, "O": 60, "Zn": 9}, "structure": {"method": "A learned potential's quench, last relaxed in r²SCAN+rVV10 by our DFT code.", "cubic_cell_side_angstrom": 10.992, "positions_angstrom": {"In": [[2.68, 10.74, 1.86], [9.51, 3.99, 7.63], [7.32, 7.75, 9.91], [3.66, 5.95, 2.16], [6.41, 5.62, 7.56], [8.16, 1.92, 2.35], [0.57, 1.11, 3.88], [2.56, 8.37, 7.42], [5.82, 10.88, 3.79], [3.35, 5.5, 6.33], [5.74, 2.52, 6.58], [1.24, 7.47, 0.84], [7.35, 10.39, 0.66], [9.1, 7.34, 2.4], [2.18, 10.67, 9.78], [8.77, 1.7, 5.55], [10.46, 3.91, 1.78], [7.08, 4.82, 1.59], [4.18, 8.05, 10.33], [10.41, 1.41, 10.16], [7.95, 10.57, 8.13], [9.8, 5.9, 10.17], [2.44, 2.82, 0.89], [8.65, 9.64, 4.57], [10.43, 9.06, 9.41], [7.3, 3.04, 9.73], [3.56, 3.01, 4.07], [4.76, 4.94, 10.28], [1.72, 5.4, 9.32], [0.58, 6.2, 4.42], [9.34, 7.32, 6.57], [3.17, 8.41, 4.2], [0.37, 0.5, 7.08], [8.38, 4.87, 4.55]], "O": [[10.51, 2.5, 6.53], [10.03, 2.49, 3.43], [3.71, 9.55, 8.94], [4.67, 4.05, 5.53], [8.72, 9.26, 6.62], [8.25, 6.48, 0.48], [7.88, 3.54, 6.13], [5.64, 6.64, 9.33], [2.36, 1.73, 2.83], [1.07, 9.64, 7.95], [2.64, 9.12, 0.47], [6.45, 9.15, 4.88], [0.87, 10.35, 2.82], [0.45, 2.42, 0.7], [3.68, 3.93, 2.17], [9.15, 7.41, 8.7], [1.38, 1.39, 8.84], [3.02, 3.78, 10.09], [8.59, 3.52, 0.8], [5.91, 8.76, 0.34], [2.07, 7.22, 5.63], [0.64, 7.33, 9.77], [7.18, 0.99, 6.81], [4.24, 1.3, 7.7], [9.11, 0.59, 1.0], [5.48, 6.02, 1.07], [7.37, 6.36, 3.19], [0.36, 10.54, 10.74], [5.89, 3.41, 0.22], [2.25, 4.11, 7.47], [3.08, 6.59, 8.27], [3.08, 6.37, 0.09], [7.77, 9.1, 2.43], [9.92, 10.99, 8.51], [7.27, 3.57, 3.28], [7.6, 6.31, 5.97], [3.37, 0.97, 0.23], [6.28, 9.31, 8.29], [1.96, 4.49, 4.67], [0.38, 5.44, 0.69], [10.88, 4.54, 9.08], [9.01, 2.35, 8.98], [4.72, 7.23, 3.42], [8.03, 4.97, 8.87], [4.81, 1.4, 4.86], [1.94, 7.08, 2.87], [5.05, 6.85, 6.37], [8.41, 9.52, 10.09], [3.68, 9.5, 6.01], [6.24, 0.79, 1.86], [6.46, 0.82, 9.97], [10.0, 5.41, 3.2], [10.23, 0.12, 5.25], [4.03, 9.98, 3.17], [10.27, 5.49, 6.08], [5.62, 3.83, 8.36], [10.38, 8.34, 1.17], [1.83, 1.36, 5.66], [9.89, 7.87, 4.41], [7.85, 0.57, 4.02]], "Zn": [[6.23, 7.1, 4.72], [10.46, 10.24, 1.49], [2.92, 2.57, 8.46], [1.15, 3.37, 6.06], [5.23, 1.55, 0.38], [3.51, 0.45, 6.04], [6.15, 7.81, 2.08], [5.56, 8.85, 6.59], [5.17, 10.92, 8.75]]}}, "density": {"method": "The volume that VASP's r²SCAN+rVV10 gave after the learned potential's quench.", "known_error": "It was 4% from the measured density (root mean square) in 45 oxide glasses and dense films.", "g_per_cm3": 6.82}, "thermal_conductivity": {"method": "Calculated by the harmonic theory of Allen and Feldman, in r²SCAN+rVV10 without spin, by our plane-wave PAW DFT code. That relaxed the cell's atoms again at its volume, to 0.003 eV/Å, and found its force constants by perturbation theory, at 500 eV and Γ. They were interpolated to 4×4×4 wavevectors, with the long-ranged forces of the Born charges. A mode's diffusivity sums its couplings to the others by the heat flux, and we gave that sum's delta function a Gaussian's standard deviation of 0.96 meV, which is four spacings of the lower half of the modes. The modes have Bose–Einstein statistics, and the structure is frozen at every temperature. Anharmonicity, the long free paths of sound waves, any electrons' heat and a film's interfaces are left out.", "known_error": "It usually reads low, and it failed its check on films. For about 55 bulk oxide glasses at room temperature, it gave a median 0.8 of the measured value, and 0.65 to 1.1 for eight in ten. About a quarter of those were measured as diffusivities, which we multiplied by our own heat capacities. For 19 oxide and nitride films the median was 0.8 too, but that range was 0.5 to 1.6, and it predicted the changes between one laboratory's films no better than assuming none. In–Zn and In–Ga–Zn oxides read 0.45 to 0.75, and no oxide of Hf or Zr could be checked. Other temperatures are nearly unchecked, and the cold values can be much lower still, as Si₃N₄'s was at 100 K.", "at_300_k_w_per_m_k": 0.836, "along_x_y_and_z_at_300_k_w_per_m_k": [0.811, 0.866, 0.83], "by_temperature_w_per_m_k": {"100 K": 0.467, "150 K": 0.616, "200 K": 0.719, "250 K": 0.789, "300 K": 0.836, "400 K": 0.891, "500 K": 0.92, "600 K": 0.937}}, "dielectric_response": {"method": "Perturbation theory in r²SCAN+rVV10 by our DFT code, on a shifted 2×2×2 mesh, with the ions' part from the harmonic modes at Γ. One soft mode can dominate that part in a cell.", "known_error": "These weren't themselves checked against measurements. In 356 oxide cells both constants were a median 2% above those of a method in VASP, whose static constant erred by about 25% against measured oxides. That one was 1.6 to 1.8 times too high for five of nine films with much La or Zr, and only 0.4 to 0.6 of the four highest measured constants, those of Nb₂O₅, SrTa₂O₆, LaLuO₃ and a bismuth borate.", "electronic_dielectric_constant": 4.61, "static_dielectric_constant": 14.5, "mean_born_charges_e": {"In": 3.26, "O": -2.17, "Zn": 2.16}}, "run_times": ["r²SCAN+rVV10 relaxation, perturbation theory with a field and Allen–Feldman sums in our DFT code (103 atoms): 700 s on 16 vCPUs (AMD EPYC)."]}